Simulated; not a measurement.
{"formula": "Ti2TaAg", "space_group": "P4/mmm", "property": "optical response and colour of a metal", "method": {"name": "r²SCAN", "program": "dft", "known_error": "In our tests on 21 metals, its reflectance near 633 nm missed the measured one by 4 percentage points in the median, but by 19 to 28 in copper, TiN and AuAl₂, and in an earlier test by 38 in VN."}, "notes": ["The spectrum is that of independent particles, without local fields or spin–orbit coupling. The free electrons' damping isn't calculated, but taken as 0.1 eV. The transitions between bands are smeared by 0.1 eV, and their lifetimes, which would smooth peaks and dips, are left out.", "A reflectance is a flat surface's at normal incidence, and the colour is that of its mirror reflection in daylight. They and ε are means over polarisations. The film is free-standing and has that mean ε, and the sunlight is AM1.5G. The sphere is far smaller than the wavelength, and a value for a range is a mean over photon energy.", "r²SCAN puts the filled d bands of Ag too high, so any transitions from them begin too low, in a true metal by some tenths of an eV.", "The lowest plasmon is taken as the first energy at which ε₁ rises through zero with an ε₂ under 2, or under 5 if that zero is sharp. The strongest peak of energy loss can lie far higher. Over 8 eV ε₁ often grazes zero, so the plasmon can be many eV wide, and another zero could have counted. Its energy hasn't been tested against measurement."], "caution": "The crystal's structure or ground state is in some doubt; see the notes after the results.", "values": {"unscreened_plasma_energy_of_free_electrons_eV": 3.53, "least_unscreened_plasma_energy_over_polarisations_eV": 2.59, "polarisation_of_plasmon_and_onset": "across c", "lowest_plasmon_eV": 13.66, "interband_onset_eV": null, "reflectance_percent": {"450 nm": 55, "550 nm": 60, "633 nm": 64, "650 nm": 65}, "permittivity_at_633_nm": {"ε1": -8.5, "ε2": 22}, "interband_ε2": {"0.5 eV": 81, "0.75 eV": 54, "1 eV": 42, "1.25 eV": 47, "1.5 eV": 35, "2 eV": 21, "3 eV": 11, "5 eV": 9.7}, "plasmonic_quality_−ε1/ε2_at_633_nm": 0.38, "colour_CIELAB": {"L*": 81, "a*": 2, "b*": 5, "C*": 5}, "sunlight_absorbed_by_an_opaque_piece_percent": 38, "daylight_through_a_10_nm_film_percent": 23, "width_of_hyperbolic_range_eV": 0.0, "absorption_of_a_small_sphere_in_water_um2_per_um3": {"400 to 700 nm": 16, "700 to 1350 nm": 3.8}, "mean_interband_ε2_from_800_to_2500_nm": 50}, "structure": {"cell": {"a": 2.921, "c": 8.188}, "sites": [["Ti", "2g", 0, 0, 0.2482], ["Ta", "1c", 0.5, 0.5, 0], ["Ag", "1d", 0.5, 0.5, 0.5]], "relaxed_in": "r²SCAN", "starting_structure": "a calculated one from the Alexandria database"}, "ground_state": {"method": "r²SCAN", "program": "dft", "energy_above_hull_meV_per_atom": 66, "magnetic_order": "none"}, "notes_on_the_results": {"notes": ["The free electrons' plasma energy is 3.53 eV (3.9 across c and 2.6 along c). The plasmon is given for light polarised across c, where the crystal conducts best. That polarisation's ε₁ first rises through zero at 0.83 eV, but with an ε₂ of 39 that is too damped to count as a plasmon. The lowest zero that is sharp, or has little loss, is the plasmon at 13.66 eV.", "For light polarised across c, the ε₂ of the transitions between bands is already over 1 at 0.3 eV, the lowest energy that is looked at, so no onset is given. A clear window, in which it stays under 1 just above the plasmon, is looked for only where the plasmon lies under 5 eV.", "At 633 nm, depending on the polarisation, it reflects 66% across c and 60% along c, a contrast of 6 points.", "The absorption of a small sphere of it in water has no strong, clear peak between 0.5 and 5 eV, but rises to 59 μm² per μm³ by 5 eV. The sphere's plasmon needs ε₁ near −3.5 and a small ε₂.", "From 0.84 eV to 1.29 eV, ε₁ is negative for one polarisation and positive for another, and that is the widest of several such stretches. But to count as hyperbolic it has to be larger in size than ε₂ in both, and no such range is 0.05 eV wide. Within that stretch it comes nearest at 1.08 eV, where ε is 15 + 44i across c and −13 + 41i along c.", "The remaining notes are on the crystal's structure and ground state.", "The crystal's relaxation moved far from the starting structure.", "The crystal's relaxation began in space group Cmmm with 4 atoms in the primitive cell, and ended within 0.03 Å of the higher symmetry of space group P4/mmm."]}, "run_times": {"this_property": ["r²SCAN single point with independent-particle optics (4 atoms, 864 k-points, 37 empty bands, k·p interpolation between the k-points): 11 min on 4 vCPUs (Intel Xeon)."]}}